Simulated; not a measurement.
{"subject": "A step of wet etching: the B–O bond of B(OH)₂–OSi(OH)₃, attacked in water by F⁻ with NH₄⁺, with 3 further water molecules", "context": "The cluster is a free molecule that stands for one site of borosilicate glass, with no lattice to hold it. The etchant is met in ammonium fluoride. Clusters and etchants are crossed systematically, so this needn't be a workable etch, and one step's rate isn't a film's etch rate.", "cluster_smiles": "O[Si](O)(O)[O:2][B:1](O)O", "etchant_smiles": "[F-:3].[NH4+]", "numbered_atoms": "1 is the centre, 2 leaves it, and 3 or an atom like it attacks. Protons on N, O, S and halogens are free to move, so the names are of the starting forms.", "total_charge": 0, "method": {"search": "A learned potential (OrbMol-v2), with a correction for the solvent that we fitted to DFT, searched at random for the complexes, intermediates and saddles, with protons passing directly or by way of the other molecules. It kept only paths on which the named etchant breaks the named bond, though a water may bind the centre too, and which leave the cluster's other bonds whole. So an attack by another of the molecules, on another bond or on a capping group may be faster. Most of that search ran on a quicker network that we taught to copy the potential, which then refined the lowest. All structures are closed shells, so no path by way of radicals, or of the solid's own electrons and holes, was searched.", "structures_and_vibrations": "B3LYP-D4 in PySCF, in a C-PCM continuum of water with SMD's radii (but at least 2 Å for metals), then converged the lowest candidates, followed each saddle downhill to both its ends by relaxations in short steps, and gave the vibrations, by differences of its forces. Its basis is def2-SVP on H to F, and def2-TZVP on heavier atoms without the main groups' f functions, with diffuse functions on N, chalcogens and halogens. Every structure, vibration and energy here is from DFT or beyond. ", "energies": "Final energies are single points by PySCF, in the def2-TZVPD basis with density fitting, in SMD's continuum of water at 25 °C, with SMD18's radii for Br and I and at least 2 Å for each metal. Elements past Kr have def2's scalar-relativistic core potentials, and there is no other relativity, no spin–orbit coupling and no counterpoise correction. The second continuum is C-PCM, with 1.2 times the van der Waals radii (1.32 Å for H, and at least 2.4 Å for metals) and no surface tensions. The values in a vacuum are on the same structures. There most ions with two or more negative charges don't bind their last electrons, which only the basis holds in. CCSD(T) is a composite estimate of its basis limit in a vacuum, with ωB97M-V's solvation energy added: Hartree–Fock in quadruple zeta, MP2's correlation extrapolated from triple and quadruple zeta (both by PySCF), and Psi4's DLPNO-CCSD(T) less its local MP2 in triple zeta, with its normal cut-offs, but for a tight one on pairs and looser ones on triples. The bases are jun-cc-pV(n+d)Z for H, B to F and Al to Cl, cc-pwCVnZ for the d block, and aug-cc-pwCVnZ less its highest diffuse shell for the heavier p block, with core potentials from Cu on. The d block's outer cores and the heavier p block's d shells are correlated, and other cores are frozen. On 14 small reactions of ours, the local approximation was 0.014 eV (0.6% of their mean size) from canonical CCSD(T) on average, and at most 0.04 eV (3%), and bound every complex a little too weakly.", "charges_and_bond_orders": "Charges, Wiberg's bond orders (both in intrinsic atomic orbitals) and frontier levels are ωB97M-V's in SMD. Atoms are numbered by their lines in that point's own structure, and angles are in degrees.", "free_energies": "A free energy adds to each method's energy the zero-point and thermal terms of a rigid rotor and harmonic oscillator, with Grimme's free-rotor entropy for soft modes, at 1 mol/L. Each state is the lowest arrangement that was found for it, with no symmetry number or entropy of conformers, so values are for one bond. Changes of conformer and of hydrogen bonds, the moves of protons away from an intermediate's centre or within the reactants' and products' complexes, and a metal's uptake of water are all taken to be fast.", "barriers_and_rates": "The barrier is the largest rise in free energy along the path, from the separate reactants, their complex, or any intermediate that is reached before that rise's top. B3LYP-D4, with estimated thermal terms, judges which minima off the path are so reached. But where such a minimum seemed deep enough to raise the barrier, and its way in lay within about 30 kJ/mol of that top, ωB97M-V at 25 °C settles it for all methods. Every method's barrier is along the path that is lowest by ωB97M-V, which needn't be its own lowest. Rates are Eyring's, with no tunnelling or recrossing. The continuum is that of pure water at 25 °C at every temperature, which is a rough stand-in for a hot or concentrated bath, and its own entropy is counted in the energy. Bringing molecules together costs a gas's entropy here, so a barrier from the separate reactants probably grows too fast with temperature, by roughly 15 kJ/mol in 100 K, and these rates give no reliable activation energy."}, "known_errors": "These calculations missed their check against measurements, in every method. On 31 measured rates of molecules in water, ωB97M-V's barriers are 13 kJ/mol (17%) off on average, which is over a hundredfold in rate. It orders 49 of 53 clearly different pairs of molecules' rates rightly, but its differences are about as far off as the measured ones are large. Against 19 etch rates of Si, Ge and their compounds, each taken as one site's barrier, it's 27 kJ/mol (30%) off, and orders only 16 of 21 clear pairs rightly, so it doesn't predict selectivities. Its 22 activation energies are 30 kJ/mol (51%) too low on average. No molecule tested an oxidation, fluoride's attack on Si, or any bond of Si or Ge but Si–O, and nothing tested HfO₂, ZrO₂, a low-k film or any III–V compound but AlN. For four reactions of fluoroborates, ωB97M-V's barriers are 16 kJ/mol (17%) off on average. In our own tests, three new searches in place of the one, with an earlier and less thorough way of following them up, moved 102 barriers by 4 kJ/mol (6%) on average, 13 of them by over 10, and by at most 26. Converging and vibrating the structures again in a triple-zeta basis on every atom moved 21 smaller cases' barriers by 1.2 kJ/mol (1.4%) on average, and by at most 4. The forces leave out the grid's response. Adding it, on a finer grid, moved 34 structures' free energies by 0.3 kJ/mol on average (0.4% of a typical barrier), and by at most 3.", "separate_reactants": {"about": "The zero of every level is the cluster alone at 1 mol/L, and the etchant together with its waters at 1 mol/L, each in the continuum. That leaves out the coming together of F⁻ and NH₄⁺ from a dilute bath, whose free energy is −6 kJ/mol by ωB97M-V at 1 mol/L, from three waters round each. The etchant's waters are arranged as in a further search, for forms with fewer hydrogen bonds, whose softer vibrations lower the free energy. ", "cluster": {"centre": "B2", "centre's_charge": 0.99, "centre's_neighbours": [{"atoms": "B2–O4", "group": "O(Si), which leaves", "length_ang": 1.375, "bond_order": 0.94, "charge": -0.89, "hydrogen_bonds_accepted": 0}, {"atoms": "B2–O1", "group": "OH", "length_ang": 1.367, "bond_order": 1.01, "charge": -0.75, "hydrogen_bonds_accepted": 0, "angle_from_the_leaving_atom": 121}, {"atoms": "B2–O3", "group": "OH", "length_ang": 1.369, "bond_order": 1.0, "charge": -0.75, "hydrogen_bonds_accepted": 0, "angle_from_the_leaving_atom": 119}], "highest_filled_eV": -11.565, "lowest_empty_eV": 0.49}, "etchant_with_its_waters": {"molecules": "F⁻ + NH₄⁺ + 3 H₂O", "highest_filled_eV": -11.274, "imaginary_modes_counted_as_real_per_cm": ["50i", "33i", "23i", "15i"]}}, "mechanism": "associative: the centre takes a new group, and the bond breaks afterwards", "lowest_path_found": [{"point": "the reactants' complex", "molecules": "BSiH₅O₆ + F⁻ + NH₄⁺ + 3 H₂O", "free_energy_at_25_C_kJ_per_mol": {"ωB97M-V": 17.8, "PBE0-D3(BJ)": 10.3, "r²SCAN-D4": 6.8, "LC-ωPBE-D3(BJ)": 22.7, "ωB97M-V in C-PCM": 10.0}, "energy_without_thermal_terms_by_ωB97M-V_kJ_per_mol": -71.7, "centre": "B6", "centre's_charge": 0.97, "centre's_neighbours": [{"atoms": "B6–O5", "group": "O(Si), which leaves", "length_ang": 1.371, "bond_order": 0.95, "charge": -0.87, "hydrogen_bonds_accepted": 0}, {"atoms": "B6–O7", "group": "OH", "length_ang": 1.377, "bond_order": 0.99, "charge": -0.75, "hydrogen_bonds_accepted": 0, "angle_from_the_leaving_atom": 116}, {"atoms": "B6–O8", "group": "OH", "length_ang": 1.363, "bond_order": 1.03, "charge": -0.78, "hydrogen_bonds_accepted": 0, "angle_from_the_leaving_atom": 125}]}, {"point": "saddle 1", "what": "Between the two ends of its descents, B6–F9 forms.", "unstable_mode_per_cm": "209i", "that_mode_mostly_changes": ["B6–F9"], "free_energy_at_25_C_kJ_per_mol": {"ωB97M-V": 45.5, "PBE0-D3(BJ)": 45.5, "r²SCAN-D4": 40.1, "LC-ωPBE-D3(BJ)": 53.8, "ωB97M-V in C-PCM": 40.6}, "energy_without_thermal_terms_by_ωB97M-V_kJ_per_mol": -40.1, "centre": "B6", "centre's_charge": 0.93, "centre's_neighbours": [{"atoms": "B6–O5", "group": "O(Si), which leaves", "length_ang": 1.396, "bond_order": 0.89, "charge": -0.88, "hydrogen_bonds_accepted": 0}, {"atoms": "B6–O7", "group": "OH", "length_ang": 1.392, "bond_order": 0.94, "charge": -0.77, "hydrogen_bonds_accepted": 0, "angle_from_the_leaving_atom": 122}, {"atoms": "B6–O8", "group": "OH", "length_ang": 1.387, "bond_order": 0.95, "charge": -0.76, "hydrogen_bonds_accepted": 0, "angle_from_the_leaving_atom": 115}, {"atoms": "B6–F9", "group": "F", "length_ang": 2.065, "bond_order": 0.22, "charge": -0.64, "hydrogen_bonds_accepted": 2, "angle_from_the_leaving_atom": 97}]}, {"point": "intermediate 1", "what": "an adduct", "molecules": "BSiH₅O₆F⁻ + NH₄⁺ + 3 H₂O", "free_energy_at_25_C_kJ_per_mol": {"ωB97M-V": 11.2, "PBE0-D3(BJ)": 10.7, "r²SCAN-D4": 7.2, "LC-ωPBE-D3(BJ)": 17.1, "ωB97M-V in C-PCM": 0.4}, "energy_without_thermal_terms_by_ωB97M-V_kJ_per_mol": -79.4, "centre": "B6", "centre's_charge": 0.93, "centre's_neighbours": [{"atoms": "B6–O5", "group": "O(Si), which leaves", "length_ang": 1.446, "bond_order": 0.8, "charge": -0.91, "hydrogen_bonds_accepted": 0}, {"atoms": "B6–O7", "group": "OH", "length_ang": 1.474, "bond_order": 0.76, "charge": -0.76, "hydrogen_bonds_accepted": 2, "angle_from_the_leaving_atom": 110}, {"atoms": "B6–O8", "group": "OH", "length_ang": 1.458, "bond_order": 0.81, "charge": -0.77, "hydrogen_bonds_accepted": 1, "angle_from_the_leaving_atom": 110}, {"atoms": "B6–F9", "group": "F", "length_ang": 1.472, "bond_order": 0.64, "charge": -0.52, "hydrogen_bonds_accepted": 1, "angle_from_the_leaving_atom": 107}]}, {"point": "saddle 2", "what": "Between the two ends of its descents, B6–O5 breaks.", "unstable_mode_per_cm": "125i", "that_mode_mostly_changes": ["O5–B6"], "free_energy_at_25_C_kJ_per_mol": {"ωB97M-V": 69.2, "PBE0-D3(BJ)": 66.5, "r²SCAN-D4": 59.2, "LC-ωPBE-D3(BJ)": 79.5, "ωB97M-V in C-PCM": 59.6}, "energy_without_thermal_terms_by_ωB97M-V_kJ_per_mol": -12.9, "centre": "B6", "centre's_charge": 1.0, "centre's_neighbours": [{"atoms": "B6–O5", "group": "O(Si), which leaves", "length_ang": 2.301, "bond_order": 0.16, "charge": -1.02, "hydrogen_bonds_accepted": 2}, {"atoms": "B6–O7", "group": "OH", "length_ang": 1.364, "bond_order": 1.01, "charge": -0.76, "hydrogen_bonds_accepted": 1, "angle_from_the_leaving_atom": 97}, {"atoms": "B6–O8", "group": "OH", "length_ang": 1.381, "bond_order": 0.95, "charge": -0.72, "hydrogen_bonds_accepted": 1, "angle_from_the_leaving_atom": 101}, {"atoms": "B6–F9", "group": "F", "length_ang": 1.362, "bond_order": 0.81, "charge": -0.46, "hydrogen_bonds_accepted": 0, "angle_from_the_leaving_atom": 90}]}, {"point": "the products' complex", "molecules": "SiH₄O₄ + BH₃O₃F⁻ + NH₄⁺ + 2 H₂O", "free_energy_at_25_C_kJ_per_mol": {"ωB97M-V": 18.4, "PBE0-D3(BJ)": 12.5, "r²SCAN-D4": 11.7, "LC-ωPBE-D3(BJ)": 21.5, "ωB97M-V in C-PCM": 6.7}, "energy_without_thermal_terms_by_ωB97M-V_kJ_per_mol": -68.8, "centre": "B6", "centre's_charge": 0.96, "centre's_neighbours": [{"atoms": "B6–O5", "group": "OH(Si), which leaves", "length_ang": 3.481, "bond_order": 0, "charge": -0.92, "hydrogen_bonds_accepted": 1}, {"atoms": "B6–O7", "group": "OH", "length_ang": 1.468, "bond_order": 0.76, "charge": -0.77, "hydrogen_bonds_accepted": 1}, {"atoms": "B6–O8", "group": "OH", "length_ang": 1.467, "bond_order": 0.76, "charge": -0.78, "hydrogen_bonds_accepted": 1}, {"atoms": "B6–F9", "group": "F", "length_ang": 1.449, "bond_order": 0.69, "charge": -0.54, "hydrogen_bonds_accepted": 0}, {"atoms": "B6–O13", "group": "OH", "length_ang": 1.459, "bond_order": 0.78, "charge": -0.79, "hydrogen_bonds_accepted": 1}]}], "barrier": {"at_25_C_kJ_per_mol": {"ωB97M-V": 69.2, "PBE0-D3(BJ)": 66.5, "r²SCAN-D4": 59.2, "LC-ωPBE-D3(BJ)": 79.5, "ωB97M-V in C-PCM": 59.6}, "range_over_the_methods_kJ_per_mol": 20.3, "that_range_as_percent_of_ωB97M-V's_barrier": 29, "by_ωB97M-V_it_runs": "from the separate reactants to saddle 2", "its_parts_by_ωB97M-V_kJ_per_mol": {"energy_in_a_vacuum": -96.1, "the_continuum": 83.2, "zero_point_energy": 14.1, "thermal_enthalpy": -8.3, "minus_T_times_entropy": 76.4}, "the_same_rise_by_the_structures'_B3LYP-D4_kJ_per_mol": 65.0}, "rates": [{"celsius": 25, "barrier_by_ωB97M-V_kJ_per_mol": 69.2, "log10_of_the_rate_per_second_with_1_mol_per_L_of_etchant_with_its_parts_together": {"ωB97M-V": 0.7, "PBE0-D3(BJ)": 1.1, "r²SCAN-D4": 2.4, "LC-ωPBE-D3(BJ)": -1.1, "ωB97M-V in C-PCM": 2.3}}, {"celsius": 80, "barrier_by_ωB97M-V_kJ_per_mol": 82.3, "log10_of_the_rate_per_second_with_1_mol_per_L_of_etchant_with_its_parts_together": {"ωB97M-V": 0.7, "PBE0-D3(BJ)": 1.1, "r²SCAN-D4": 2.2, "LC-ωPBE-D3(BJ)": -0.8, "ωB97M-V in C-PCM": 2.1}}], "net_reaction": {"about": "That bond's reaction with the neutral reagent, between separate molecules in the continuum with no explicit water, each at 1 mol/L but for water, which is pure. Against eight measured equilibria, ωB97M-V's net reactions are 28 kJ/mol (109%) too favourable for the four in which HF replaces a borate's OH, and 6 (47%) off on average for the rest. Against the NBS tables (Wagman et al., J. Phys. Chem. Ref. Data 11, Suppl. 2, 1982), ωB97M-V in SMD hydrates a lone HF 14 kJ/mol (43%) too weakly, and a water 4 kJ/mol (16%) too strongly, which by itself makes the side with HF too high.", "smiles": "F + OB(O)O[Si](O)(O)O >> OB(O)F + O[Si](O)(O)O", "free_energy_at_25_C_kJ_per_mol": {"ωB97M-V": -24.8, "PBE0-D3(BJ)": -24.6, "r²SCAN-D4": -27.4, "LC-ωPBE-D3(BJ)": -23.5, "CCSD(T)": -23.3, "ωB97M-V in C-PCM": -20.8}, "energy_without_thermal_terms_by_ωB97M-V_kJ_per_mol": -15.8}, "other_saddles_or_held_points": {"about": "These are the structures' own B3LYP-D4 energies, with no thermal terms, above the reactants' complex. None is on the paths above.", "list": [{"between": ["intermediate 1", "an adduct"], "is_a_saddle": true, "energy_kJ_per_mol": 51.3, "changing_bonds_ang": ["O–H 1.35", "O–H 1.23", "O–H 1.19", "O–H 1.10"]}, {"between": ["the products' complex", "an adduct"], "is_a_saddle": true, "energy_kJ_per_mol": 70.8, "changing_bonds_ang": ["O–B 1.99"]}, {"between": ["an adduct", "an adduct"], "is_a_saddle": true, "energy_kJ_per_mol": 75.0, "changing_bonds_ang": ["O–H 1.55", "O–H 1.49", "O–H 1.04", "O–H 1.23", "O–H 1.03", "O–H 1.19"]}]}, "starts_in_the_search": 9643, "series": ["B–OSi(OH)₃, with OH or F on the centre, in which what changes is the number of F groups on the centre", "B(OH)₂ bound to a bridge, in which what changes is the group that leaves", "B(OH)₂–OSi(OH)₃ with each etchant"], "structures_ang": {"the separate cluster": ["O 2.422 1.452 0.560", "B 1.533 0.458 0.258", "O 1.956 -0.838 0.142", "O 0.203 0.745 0.060", "Si -1.135 -0.137 -0.262", "O -1.400 -1.011 1.094", "O -0.992 -1.056 -1.603", "O -2.360 0.864 -0.652", "H 2.009 2.328 0.617", "H 2.907 -0.954 0.293", "H -2.158 -1.614 1.121", "H -0.351 -1.783 -1.606", "H -2.633 1.546 -0.021"], "the reactants' complex": ["O -0.969 2.283 -1.815", "Si -1.145 1.365 -0.490", "O -2.563 1.775 0.198", "O -1.116 -0.221 -0.923", "O 0.092 1.660 0.538", "B 0.793 1.291 1.657", "O 1.713 2.207 2.117", "O 0.638 0.108 2.317", "F -0.988 -1.619 1.228", "N 1.327 -2.589 0.186", "O -3.075 -0.159 2.045", "O 1.324 1.654 -3.112", "O 1.134 -1.017 -2.243", "H -0.131 2.140 -2.331", "H -2.859 1.155 0.916", "H -1.113 -0.859 -0.152", "H 2.188 1.898 2.902", "H -0.010 -0.532 1.921", "H 0.420 -2.317 0.641", "H 1.401 -2.090 -0.727", "H 2.110 -2.320 0.790", "H 1.356 -3.602 0.029", "H -2.910 0.134 2.955", "H -2.337 -0.783 1.838", "H 2.103 2.088 -2.729", "H 1.413 0.705 -2.866", "H 0.955 -1.584 -3.008", "H 0.246 -0.771 -1.882"], "saddle 1": ["O -0.375 1.293 -1.470", "Si 0.263 1.815 -0.054", "O 1.106 3.208 -0.243", "O -0.948 2.084 1.002", "O 1.331 0.718 0.486", "B 1.608 0.047 1.677", "O 1.229 0.562 2.913", "O 2.718 -0.784 1.633", "F 0.130 -1.387 1.528", "N -0.215 -2.103 -0.976", "O -2.156 -0.248 1.578", "O 1.262 -0.389 -2.838", "O -2.622 -0.438 -1.183", "H 0.214 0.749 -2.051", "H 0.672 3.956 -0.679", "H -1.500 1.297 1.260", "H 0.464 1.154 2.861", "H 2.927 -1.166 2.497", "H -0.191 -3.116 -1.123", "H 0.011 -1.864 0.034", "H 0.450 -1.639 -1.619", "H -1.163 -1.733 -1.177", "H -1.295 -0.761 1.655", "H -2.641 -0.385 2.405", "H 1.133 -0.515 -3.791", "H 2.207 -0.191 -2.733", "H -1.960 0.255 -1.391", "H -2.659 -0.420 -0.202"], "intermediate 1": ["O 2.087 0.278 1.088", "Si 1.328 -1.056 0.476", "O 0.654 -1.949 1.668", "O 2.420 -2.065 -0.208", "O 0.207 -0.548 -0.578", "B 0.038 0.691 -1.305", "O 0.389 1.827 -0.435", "O 0.800 0.652 -2.547", "F -1.394 0.796 -1.633", "N -2.711 -1.085 0.020", "O -0.939 2.031 1.928", "O 3.122 -0.768 -2.508", "O -1.520 -0.531 2.509", "H -0.490 1.999 1.043", "H -0.119 -1.516 2.105", "H 2.800 -1.699 -1.046", "H 0.502 2.657 -0.920", "H 0.771 1.489 -3.032", "H -2.449 -2.025 -0.294", "H -3.732 -0.997 0.005", "H -2.349 -0.930 0.990", "H -2.281 -0.386 -0.616", "H -1.740 2.558 1.786", "H 1.711 1.100 0.706", "H 2.318 -0.189 -2.571", "H 3.864 -0.158 -2.379", "H -1.327 0.439 2.381", "H -1.959 -0.615 3.369"], "saddle 2": ["O -2.458 -0.807 -1.769", "Si -1.641 0.146 -0.686", "O -1.787 1.685 -1.269", "O -2.535 -0.032 0.697", "O -0.119 -0.255 -0.422", "B 0.583 0.188 1.725", "O -0.289 -0.640 2.367", "O 0.410 1.557 1.770", "F 1.839 -0.226 1.398", "N 1.851 0.949 -1.660", "O 0.268 -3.232 1.996", "O 0.429 3.188 -0.488", "O 0.679 -2.745 -0.629", "H -2.230 -0.700 -2.704", "H -1.065 2.307 -1.021", "H -1.982 -0.293 1.460", "H -0.081 -1.611 2.275", "H -0.432 1.810 2.179", "H 1.043 0.400 -1.179", "H 1.852 0.787 -2.672", "H 2.759 0.672 -1.276", "H 1.686 1.950 -1.471", "H 0.395 -3.180 1.010", "H -0.511 -3.794 2.126", "H 0.379 4.135 -0.294", "H 0.519 2.739 0.382", "H 0.342 -1.796 -0.591", "H 0.095 -3.201 -1.254"], "the products' complex": ["O 2.159 -1.039 1.596", "Si 1.013 -1.748 0.681", "O -0.477 -1.487 1.297", "O 1.429 -3.336 0.773", "O 1.091 -1.177 -0.853", "B -2.180 -0.139 -1.441", "O -1.110 -0.797 -2.201", "O -2.522 -0.955 -0.271", "F -3.348 -0.017 -2.290", "N -0.689 1.484 1.532", "O 2.145 1.679 1.314", "O 2.332 1.245 -1.345", "O -1.741 1.183 -1.006", "H 2.214 -0.052 1.579", "H -1.262 -1.321 0.691", "H 0.818 -3.988 0.399", "H -1.417 -1.623 -2.601", "H -3.231 -0.552 0.250", "H -1.071 1.449 0.550", "H -0.786 0.542 1.936", "H -1.206 2.165 2.095", "H 0.323 1.726 1.513", "H 2.803 2.270 1.709", "H 2.300 1.689 0.334", "H 1.898 0.365 -1.239", "H 1.711 1.768 -1.875", "H -1.435 1.729 -1.744", "H 0.238 -1.063 -1.382"]}, "run_times": ["search by a learned potential (OrbMol-v2) plus a model of solvation (28 atoms): 993 s on 32 vCPUs (AMD EPYC).", "convergence of saddles, with the descents to their ends, by B3LYP-D4 in C-PCM water, in PySCF, 5 runs (28 atoms): 495 to 674 s each on 8 vCPUs (AMD EPYC).", "relaxation of the lowest candidates by B3LYP-D4 in C-PCM water, in PySCF, 3 runs (28 atoms): 402 to 582 s each on 8 vCPUs (AMD EPYC, Intel Xeon).", "vibrations by B3LYP-D4 in C-PCM water, in PySCF, 6 runs (13 to 28 atoms): 165 to 1,247 s each on 16 vCPUs (AMD EPYC, Intel Xeon).", "search by a learned potential (OrbMol-v2) plus a model of solvation, 2 runs (13 to 15 atoms): 172 to 397 s each on 16 vCPUs (AMD EPYC).", "relaxation of the lowest candidates by B3LYP-D4 in C-PCM water, in PySCF, 5 runs (2 to 15 atoms): 12 to 233 s each on 4 vCPUs (AMD EPYC).", "vibrations by B3LYP-D4 in C-PCM water, in PySCF, 4 runs (2 to 15 atoms): 7 to 250 s each on 4 vCPUs (AMD EPYC).", "search by a learned potential (OrbMol-v2) plus a model of solvation, 3 runs (2 to 9 atoms): 11 to 208 s each on 4 vCPUs (AMD EPYC).", "def2-TZVPD single points in PySCF, in four functionals in SMD water, and in ωB97M-V also in C-PCM and a vacuum, 5 runs (28 atoms): 587 to 770 s each on 8 vCPUs (AMD EPYC, Intel Xeon).", "def2-TZVPD single points in PySCF, in four functionals in SMD water, and in ωB97M-V also in C-PCM and a vacuum, 5 runs (2 to 15 atoms): 11 to 234 s each on 4 vCPUs (AMD EPYC, Intel Xeon)."]}